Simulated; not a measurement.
{"material": "amorphous SiO₂/largely crystalline HfO₂ with an oxide layer of 75% Li and 25% Ta", "family": "dipole layers between amorphous silica and largely crystalline hafnia", "design": {"dopant": "Ta", "codopant": "Li", "share": 75}, "added_cations_1e14_per_cm2": {"Li": 5.44, "Ta": 1.81}, "method": "Learned potentials made this structure. NEP89 quenched the two films, and PET-MAD relaxed them, and then, with every mass set to 25 u, melted the middle of the stack at 5000 K, held it at 3200 K for 4.5 ps, cooled it to 1400 K in 9 ps and then to 100 K, and relaxed it. r²SCAN at 500 eV (PAW, Γ point, dipole correction) then relaxed it for up to 12 steps, towards 0.12 eV/Å. Atoms tagged 0 stayed where the potentials put them, and those tagged 2 moved as one body. The undoped stacks' and crystalline oxides' values were calculated beforehand in the DFT code, with the same PAW files. A threshold shift is the vacuum step of a blank, which is the same stack with a layer of HfO₂, less this stack's.", "check_against_measurements": "This method missed its check: for six elements, differences between mean shifts were 0.32 V off, where 0.25 was allowed and predicting no change gives 0.44. That supports a large change's direction, and not its size. The other quantities are unchecked. No measured shift was compared for Li.", "limits": "There is no silicon channel, gate metal or fixed charge, and the layer was put at the interface by hand. The potentials have no explicit long-range electrostatics. PET-MAD's energies favour large dipoles more than r²SCAN's do, so it probably exaggerates differences between layers. The slab's free faces can set its gap. The melt's height is fixed by an assumed volume for each oxide, which the added thickness mostly repeats.", "note": "This is one small glass. Its step scatters from glass to glass by 0.6 to 1.2 V, depending on the layer, so only the mean of many is a prediction. A state's shares are as the DFT code divides it among the atoms, and another division would give other shares.", "zero_of_the_shifts": "The blank only adds HfO₂ to HfO₂, which should shift nothing, yet its vacuum step lies 0.26 ± 0.05 V from that of the stack with no layer, for an unknown cause. So the zero of these shifts is unsure by about that much, and those from the blank were mostly more negative than the measured ones.", "threshold_shift_of_all_cells_V": {"mean": -0.899, "standard_error": 0.077, "cells": 127, "mean_from_the_stack_with_no_layer": -0.644}, "r2SCAN": {"vacuum_step_hafnia_less_silica_eV": -1.118, "slab_gap_eV": 4.164, "highest_filled_state_shares": {"O": 0.94, "Si": 0.0, "Hf": 0.04, "Li": 0.01, "Ta": 0.0}, "lowest_empty_state_shares": {"O": 0.39, "Si": 0.02, "Hf": 0.02, "Li": 0.0, "Ta": 0.56}, "threshold_shift_V": 0.571, "largest_force_left_eV_per_angstrom": 0.089, "dopants": {"Li": {"effective_coordination_number": 3.12, "oxygen_bond_angstrom": 1.991, "share_of_its_oxygens_on_Si": 0.5, "share_of_its_oxygens_on_Hf": 0.75}, "Ta": {"effective_coordination_number": 4.16, "oxygen_bond_angstrom": 1.875, "share_of_its_oxygens_on_Si": 0.56, "share_of_its_oxygens_on_Hf": 0.44}}, "Si_O_Si_bridges": 40, "oxygens_on_one_Si": 16, "O_O_bonds": 0}, "structure_from_the_learned_potentials": {"cell_angstrom": [10.5, 10.5, 28.0], "elements": "O O Si Si O O O O O Si O O O Si Si Si O O Si O Si O O Si O Si O Si O O O O O O O Si Si O Si O Si Si Si O O O Si Si O Si O O O O Si O O Si O O O O O O Si O O O O O Si O Hf O O O O Hf Hf Hf O O O O O Hf O Hf O Hf O O O O Hf Hf O O Hf O O O Hf Hf Hf O O O O Hf O O Hf O O Hf Hf O O O O O O O O Hf O Hf O O O O Hf O O O Hf Hf O Hf O O Hf O Li O Ta Li O O Ta O Li O Li Li O Li O O", "tags": "0101110001010011111010110011101101100000001000010100000110111011010100112212122211112121211122221212111212221122211211221221111211121221222112121111111111111111", "positions_angstrom": [[4.548, 9.423, 6.218], [9.784, 3.545, 9.282], [1.286, 8.733, 8.827], [0.471, 2.459, 9.742], [2.556, 3.325, 12.492], [2.469, 0.501, 12.215], [8.358, 1.677, 8.388], [8.595, 7.397, 7.682], [8.01, 4.345, 7.494], [4.496, 5.589, 10.038], [7.079, 8.586, 5.729], [10.439, 1.691, 11.017], [4.397, 6.359, 8.605], [4.321, 5.8, 7.109], [5.308, 8.097, 11.615], [2.634, 9.492, 11.525], [9.066, 8.93, 9.889], [6.052, 0.078, 14.834], [7.803, 3.869, 13.947], [0.946, 1.65, 8.371], [9.383, 7.509, 9.066], [2.76, 8.645, 8.14], [6.029, 1.536, 9.635], [3.362, 1.904, 12.341], [8.089, 6.135, 5.502], [7.242, 4.876, 6.149], [6.826, 8.655, 11.295], [4.675, 2.473, 9.549], [4.142, 9.085, 10.999], [6.336, 0.711, 5.246], [5.364, 6.596, 10.962], [3.117, 5.456, 10.869], [6.229, 2.314, 7.286], [5.116, 8.125, 13.186], [7.581, 2.751, 12.855], [0.662, 1.818, 6.76], [0.393, 9.435, 6.153], [3.767, 2.085, 8.22], [6.037, 2.273, 5.688], [2.039, 2.406, 6.184], [8.977, 3.139, 7.957], [6.831, 1.205, 8.286], [9.884, 9.824, 15.445], [0.237, 0.528, 5.854], [6.647, 10.227, 7.665], [4.456, 2.57, 5.547], [3.451, 2.866, 6.803], [8.298, 8.077, 11.059], [1.895, 8.942, 5.711], [2.037, 4.365, 11.361], [9.952, 2.892, 6.675], [6.951, 3.549, 5.177], [3.434, 4.455, 7.085], [9.718, 8.455, 5.559], [8.378, 7.651, 6.094], [3.956, 1.958, 10.856], [1.686, 3.505, 10.052], [3.227, 8.516, 6.566], [0.897, 1.804, 17.113], [0.614, 2.409, 14.115], [0.311, 9.002, 16.593], [3.613, 6.975, 6.238], [7.756, 5.472, 16.666], [5.036, 4.069, 9.708], [6.135, 9.835, 6.168], [8.586, 6.638, 10.235], [0.512, 7.299, 9.004], [9.177, 7.866, 12.418], [0.296, 9.447, 7.766], [5.799, 5.492, 6.543], [6.384, 5.568, 15.814], [1.587, 9.406, 10.271], [1.388, 0.012, 21.294], [5.223, 8.767, 20.814], [1.219, 7.196, 19.058], [0.02, 0.016, 22.766], [8.151, 8.934, 18.073], [9.225, 1.762, 22.394], [1.388, 7.012, 21.292], [9.225, 8.761, 22.396], [3.321, 7.509, 15.587], [0.347, 9.882, 14.17], [3.735, 1.305, 17.585], [5.186, 5.182, 16.831], [5.268, 7.015, 22.772], [7.97, 5.132, 18.579], [8.08, 0.012, 22.822], [4.563, 5.44, 18.715], [2.5, 1.762, 21.01], [0.594, 5.241, 18.433], [4.013, 3.452, 18.899], [6.307, 7.122, 15.447], [0.021, 7.015, 22.767], [8.08, 3.513, 22.821], [3.972, 8.761, 22.398], [6.637, 7.013, 21.299], [6.646, 6.704, 19.177], [10.473, 5.268, 20.809], [1.929, 8.637, 14.637], [7.748, 1.763, 21.01], [5.74, 9.325, 16.935], [8.489, 1.154, 18.148], [7.476, 0.098, 16.714], [1.388, 3.513, 21.293], [5.937, 8.594, 18.723], [8.079, 7.012, 22.823], [5.268, 0.014, 22.771], [7.749, 5.264, 21.009], [6.145, 1.736, 16.768], [5.379, 1.934, 18.635], [7.751, 8.762, 21.01], [5.269, 3.514, 22.773], [3.972, 5.262, 22.399], [2.674, 5.301, 17.804], [1.284, 3.426, 19.207], [3.973, 1.761, 22.399], [5.066, 8.686, 15.07], [9.454, 6.539, 18.396], [10.474, 8.767, 20.81], [5.222, 5.267, 20.815], [3.45, 3.107, 15.722], [0.02, 3.514, 22.765], [2.828, 3.513, 22.821], [0.561, 6.91, 14.416], [0.567, 10.42, 19.135], [10.193, 1.761, 18.76], [6.557, 3.685, 19.142], [6.637, 0.012, 21.299], [6.179, 0.085, 19.205], [9.427, 3.818, 18.587], [9.362, 0.855, 15.769], [2.828, 0.012, 22.821], [4.437, 1.304, 15.538], [10.473, 1.767, 20.808], [2.501, 8.763, 21.006], [0.69, 4.278, 16.553], [9.224, 5.262, 22.395], [6.636, 3.513, 21.299], [5.222, 1.768, 20.815], [2.574, 3.055, 17.473], [4.28, 7.442, 18.586], [2.827, 7.012, 22.82], [10.178, 8.619, 18.59], [2.5, 5.263, 21.008], [3.414, 5.434, 15.853], [8.426, 9.142, 15.435], [10.345, 2.708, 15.658], [8.734, 2.366, 11.432], [3.372, 10.06, 15.099], [6.446, 4.585, 14.519], [10.134, 6.323, 12.988], [8.791, 5.141, 13.43], [8.052, 7.564, 16.388], [8.62, 3.355, 15.252], [0.543, 1.013, 12.727], [2.719, 7.395, 17.638], [2.222, 8.453, 12.695], [6.35, 1.319, 13.288], [4.454, 1.759, 13.492], [0.802, 5.282, 11.951]]}, "structure_after_r2SCAN": {"cell_angstrom": [10.5, 10.5, 28.0], "elements": "O O Si Si O O O O O Si O O O Si Si Si O O Si O Si O O Si O Si O Si O O O O O O O Si Si O Si O Si Si Si O O O Si Si O Si O O O O Si O O Si O O O O O O Si O O O O O Si O Hf O O O O Hf Hf Hf O O O O O Hf O Hf O Hf O O O O Hf Hf O O Hf O O O Hf Hf Hf O O O O Hf O O Hf O O Hf Hf O O O O O O O O Hf O Hf O O O O Hf O O O Hf Hf O Hf O O Hf O Li O Ta Li O O Ta O Li O Li Li O Li O O", "tags": "0101110001010011111010110011101101100000001000010100000110111011010100112212122211112121211122221212111212221122211211221221111211121221222112121111111111111111", "positions_angstrom": [[4.548, 9.423, 6.218], [9.796, 3.54, 9.273], [1.286, 8.733, 8.827], [0.442, 2.423, 9.744], [2.541, 3.24, 12.525], [2.418, 0.418, 12.211], [8.358, 1.677, 8.388], [8.595, 7.397, 7.682], [8.01, 4.345, 7.494], [4.459, 5.542, 10.026], [7.079, 8.586, 5.729], [10.374, 1.628, 10.985], [4.397, 6.359, 8.605], [4.321, 5.8, 7.109], [5.279, 7.987, 11.64], [2.606, 9.408, 11.54], [9.043, 8.851, 9.955], [5.881, -0.245, 14.885], [7.65, 3.587, 13.935], [0.946, 1.65, 8.371], [9.378, 7.47, 9.074], [2.76, 8.645, 8.14], [6.022, 1.52, 9.631], [3.334, 1.807, 12.362], [8.089, 6.135, 5.502], [7.242, 4.876, 6.149], [6.798, 8.549, 11.338], [4.652, 2.434, 9.57], [4.126, 9.007, 11.048], [6.336, 0.711, 5.246], [5.354, 6.509, 10.954], [3.085, 5.387, 10.874], [6.229, 2.314, 7.286], [5.048, 7.907, 13.199], [7.447, 2.485, 12.82], [0.662, 1.818, 6.76], [0.393, 9.435, 6.153], [3.767, 2.085, 8.22], [6.037, 2.273, 5.688], [2.039, 2.406, 6.184], [8.977, 3.139, 7.957], [6.831, 1.205, 8.286], [9.664, 9.457, 15.497], [0.237, 0.528, 5.854], [6.647, 10.227, 7.665], [4.456, 2.57, 5.547], [3.451, 2.866, 6.803], [8.256, 7.941, 11.074], [1.895, 8.942, 5.711], [2.022, 4.278, 11.38], [9.952, 2.892, 6.675], [6.951, 3.549, 5.177], [3.434, 4.455, 7.085], [9.718, 8.455, 5.559], [8.378, 7.651, 6.094], [3.953, 1.892, 10.883], [1.694, 3.406, 10.078], [3.227, 8.516, 6.566], [0.655, 1.395, 17.123], [0.455, 2.103, 14.125], [0.044, 8.659, 16.683], [3.613, 6.975, 6.238], [7.509, 5.071, 16.721], [5.005, 4.03, 9.704], [6.135, 9.835, 6.168], [8.553, 6.547, 10.182], [0.512, 7.299, 9.004], [9.1, 7.635, 12.434], [0.296, 9.447, 7.766], [5.799, 5.492, 6.543], [6.159, 5.196, 15.844], [1.579, 9.383, 10.274], [1.07, -0.408, 21.331], [4.905, 8.346, 20.852], [0.947, 6.794, 19.094], [-0.298, -0.404, 22.804], [7.883, 8.495, 18.114], [8.907, 1.342, 22.432], [1.069, 6.592, 21.33], [8.907, 8.34, 22.434], [3.138, 7.197, 15.539], [0.155, 9.541, 14.24], [3.494, 0.917, 17.576], [4.935, 4.789, 16.823], [4.95, 6.595, 22.81], [7.722, 4.711, 18.63], [7.762, -0.408, 22.86], [4.324, 5.038, 18.727], [2.182, 1.342, 21.048], [0.339, 4.826, 18.46], [3.754, 3.056, 18.917], [6.094, 6.758, 15.502], [-0.297, 6.595, 22.805], [7.762, 3.092, 22.859], [3.654, 8.34, 22.435], [6.319, 6.592, 21.336], [6.353, 6.268, 19.209], [10.155, 4.848, 20.847], [1.785, 8.378, 14.6], [7.43, 1.342, 21.048], [5.506, 8.966, 16.973], [8.278, 0.714, 18.176], [7.238, -0.291, 16.744], [1.07, 3.092, 21.331], [5.689, 8.185, 18.748], [7.761, 6.591, 22.861], [4.95, -0.406, 22.809], [7.431, 4.843, 21.047], [5.924, 1.377, 16.837], [5.104, 1.527, 18.68], [7.433, 8.341, 21.048], [4.951, 3.094, 22.81], [3.654, 4.841, 22.436], [2.418, 4.91, 17.828], [1.021, 3.012, 19.233], [3.655, 1.341, 22.437], [4.883, 8.333, 15.109], [9.191, 6.122, 18.446], [10.155, 8.346, 20.848], [4.904, 4.847, 20.853], [3.21, 2.766, 15.751], [-0.298, 3.093, 22.803], [2.509, 3.093, 22.859], [0.428, 6.636, 14.41], [0.334, 10.008, 19.198], [9.967, 1.344, 18.787], [6.275, 3.281, 19.177], [6.319, -0.409, 21.337], [5.906, -0.325, 19.244], [9.169, 3.392, 18.594], [9.122, 0.499, 15.761], [2.51, -0.408, 22.859], [4.267, 0.995, 15.556], [10.155, 1.347, 20.846], [2.183, 8.342, 21.044], [0.448, 3.876, 16.58], [8.906, 4.842, 22.433], [6.318, 3.092, 21.336], [4.903, 1.347, 20.852], [2.328, 2.662, 17.493], [4.038, 7.043, 18.565], [2.509, 6.592, 22.858], [9.915, 8.212, 18.638], [2.182, 4.842, 21.046], [3.152, 5.02, 15.862], [8.211, 8.763, 15.478], [10.126, 2.318, 15.656], [8.634, 2.181, 11.416], [3.203, 9.774, 15.087], [6.276, 4.272, 14.506], [9.993, 6.054, 12.995], [8.65, 4.854, 13.432], [7.848, 7.17, 16.448], [8.428, 3.023, 15.244], [0.465, 0.868, 12.654], [2.443, 7.012, 17.684], [2.146, 8.346, 12.668], [6.253, 1.014, 13.339], [4.389, 1.566, 13.533], [0.729, 5.127, 11.931]]}, "run_times": ["melt and quench of 2 cells with the learned potential PET-MAD, 64 runs (160 atoms): 2,686 to 5,239 s each on 4 vCPUs (AMD EPYC, Intel Xeon).", "r²SCAN relaxation, 127 runs (160 atoms): 99 to 911 s each on 16 vCPUs (AMD EPYC, Intel Xeon).", "HSE06 single point, 3 runs (160 atoms): 622 to 738 s each on 16 vCPUs (Intel Xeon)."]}